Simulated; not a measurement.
{"formula": "Sc4Pt3Cu", "space_group": "R-3m", "property": "orbital make-up of the electronic states", "method": {"name": "r²SCAN, with Löwdin's projections of the states", "program": "our DFT code", "known_error": "In our tests on 61 crystals, our DFT code and VASP agreed within 0.05 eV on a centre and 1 point on a share nine times in ten, but another choice of orbitals often changes a share by 10 to 60% of itself, and typically moves a centre by 0.1 eV, or by 0.3 for an early metal's d and 0.7 for a metal's p."}, "notes": ["Our DFT code projects the states on free atoms' orbitals, made orthogonal by Löwdin's method, and our own script averages over energy, so counts and shares are approximate.", "A shell's centre is the mean energy of the middle 80% of its filled states, over all its element's atoms, and its marks are the means around their 10% and 90% points. Its count includes its share of the bonds, so a formally empty shell has one too.", "Energies are from the Fermi level, and states are counted down to −12 eV, or −17 for Sc 3d. A shell may have gaps between its marks, so its centre is a mean and needn't be a level. Weight in a distant band can pull a mark far out, and the centre too.", "Densities of states are of both spins, and are converged to about 5%, except beside narrow peaks and in dips. Those at the Fermi level are averaged over about 0.1 eV, so beside a steep edge they take in its tail.", "The rest of the states lies in shells that aren't named, such as most elements' outer s, or in no orbital, as between the atoms. Most metals' empty p shells aren't projected on, so their neighbours' counts and shares take in part of that weight.", "The d shell of Sc is wide enough to take in part of the neighbours' states, so its weight in the filled states and at the Fermi level can be too high.", "These states are calculated without spin–orbit coupling, which would split Pt 5d."], "structure": {"cell": {"a": 4.622, "c": 22.712}, "sites": [["Sc", "6c", 0, 0, 0.1253], ["Sc", "6c", 0, 0, 0.3752], ["Pt", "3a", 0, 0, 0], ["Pt", "6c", 0, 0, 0.2483], ["Cu", "3b", 0, 0, 0.5]], "relaxed_in": "r²SCAN", "starting_structure": "a calculated one from the Alexandria database"}, "values": {"filled_shells": {"Sc 3d": {"electrons_per_atom": 1.8, "centre_eV": -2.83, "lower_mark_eV": -5.1, "upper_mark_eV": -0.4}, "Pt 5d": {"electrons_per_atom": 9.0, "centre_eV": -3.94, "lower_mark_eV": -5.0, "upper_mark_eV": -2.6}, "Cu 3d": {"electrons_per_atom": 9.7, "centre_eV": -3.25, "lower_mark_eV": -4.0, "upper_mark_eV": -2.5}}, "states_at_the_fermi_level_per_eV_per_atom": 0.54, "mean_states_per_eV_per_atom_in_ranges_from_the_fermi_level": {"−1.5 to 0 eV": 0.43, "−0.3 to 0 eV": 0.51, "0 to 0.3 eV": 0.63, "0 to 1.5 eV": 1.03}, "shares_at_the_fermi_level_percent": {"Sc 3d": 48, "Pt 5d": 17, "Cu 3d": 2, "the rest": 34}, "states_at_the_fermi_level_per_eV_per_atom_of_its_element": {"Sc 3d": 0.51, "Pt 5d": 0.24, "Cu 3d": 0.077}}, "ground_state": {"method": "r²SCAN", "program": "our DFT code", "energy_above_hull_meV_per_atom": 7, "magnetic_order": "none"}, "notes_on_the_results": {"notes": ["Within 1.5 eV of the Fermi level the density of states, per eV and atom and averaged over about 0.1 eV, is highest (1.85) at the upper end of that range. Within 1.5 eV of the Fermi level it is lowest (0.27) at −1.45 eV."]}, "run_times": {"this_property": ["Our DFT code, r²SCAN single point with density of states (8 atoms, 9×9×9 k-mesh, 17×17×17 k-mesh for the density of states): 26 s on 16 vCPUs (AMD EPYC)."]}}